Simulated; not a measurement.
{"formula": "Ag2MnF6", "space_group": "C2/m", "property": "lattice thermal conductivity", "of": {"temperature_K": 300}, "method": {"name": "the phonons' Boltzmann equation by relaxation times, with three-phonon and isotope scattering but none by spins, and wave-like tunnelling between branches, on forces from r²SCAN+U", "program": "The DFT code and phono3py 4.13, with our own scripts for the force constants", "known_error": "In our tests near 300 K, some in PBEsol, crystals that were too anharmonic for this method or had imaginary modes came out at 0.3 to 4 times the measured value."}, "notes": ["The crystal is taken as perfectly ordered, and any mixing of its elements on one kind of site, as in a solid solution, would usually lower the conductivity, and greatly if their masses differ widely.", "The forces are those of the ferromagnetic state that was calculated, at 0 K. Heat that the spins carry is left out, and so is their scattering of phonons. That scattering would lower the lattice's part, above all where the spins are disordered. In our test at 300 K, MnF₂, MnO and MnTe, and NiO and Fe₂O₃ with a U, came out at 0.7 to 1.4 times their measured conductivities, but Cr₂O₃ at 3.4 times.", "An element's sites are numbered in the order in which the structure lists them.", "Wavevectors q are in the reciprocal axes of the conventional cell.", "The remaining notes are on the crystal's structure and ground state.", "In our tests on five chlorides and bromides, the gap in r²SCAN with a U was up to 1.5 eV too narrow. We have tested no fluoride, whose gap may be several eV too narrow.", "r²SCAN+U can choose the wrong magnetic order, or give one to a crystal that really has none."], "caution": "Some of these results are doubtful; see the notes after them.", "structure": {"cell": {"a": 6.63, "b": 7.154, "c": 5.624, "beta": 114.47}, "sites": [["Ag", "4i", 0.354, 0, 0.6356], ["Mn", "2a", 0, 0, 0], ["F", "4i", 0.2815, 0, 0.0219], ["F", "8j", 0.0807, 0.175, 0.2594]], "relaxed_in": "r²SCAN+U (U = 1.7 eV on Mn)", "starting_structure": "a calculated one from the Alexandria database"}, "values": {"conductivity_W_per_m_K": null}, "ground_state": {"method": "r²SCAN+U", "program": "dft", "energy_above_hull_meV_per_atom": 0, "magnetic_order": "ferromagnetic", "kind_of_order_is_decided_in_this_method": false}, "notes_on_the_results": {"notes": ["The conductivity isn't settled, since the fitted force constants give imaginary phonons, among them one of 15i cm⁻¹ at q = (1/9, 0, 1/9) (in the Brillouin zone of C2/m), with 91% of its kinetic energy on F (49% on F2 and 43% on F1), so the crystal may be unstable at 0 K in this method, though the error from the fit or the k-points can be as large in a soft mode.", "With the imaginary modes simply left out, phono3py gives 1.2 W/(m K) at 300 K, as a mean over directions, with principal values from 0.86 to 1.4. That is by relaxation times and tunnelling, and without four-phonon scattering. It may be far off, and counts as no value. In our test in DFT, five real crystals with modes of up to 110i cm⁻¹ came out at 0.3 to 1.9 times their measured conductivities.", "Its harmonic spectrum, by frozen waves, leaves it unsettled whether any mode is imaginary. The lowest came out at 13i cm⁻¹ at q = (0, 0, 1/5).", "The remaining notes are on the crystal's structure and ground state.", "The magnetic order is undecided, since the lowest states are too close to rank with confidence.", "The gap depends on the order: in r²SCAN+U and on the same k-points, another state, with opposed spins and no net moment, has a gap that is 0.07 eV wider."]}, "run_times": {"this_property": ["Drawing of randomly displaced supercells: 2 s on 4 vCPUs (AMD EPYC).", "r²SCAN+U single point, 162 runs (spin-polarised): from 7 s (27 atoms, 16 k-points) to 53 s (45 atoms, 16 k-points) on 16 vCPUs, summing to 45 min.", "PBEsol+U single point, 3 runs (9 atoms, spin-polarised): from 7 s (100 k-points) to 18 s (360 k-points) on 4 vCPUs (AMD EPYC), summing to 40 s.", "PBEsol+U relaxation (9 atoms, 100 k-points, spin-polarised, 7 steps): 15 s on 4 vCPUs (AMD EPYC).", "PBEsol+U relaxation (9 atoms, 160 k-points, spin-polarised, 2 steps): 8 s on 16 vCPUs (AMD EPYC).", "PBEsol+U single point with band energies (9 atoms, 324 k-points, bands at 301 k-points, spin-polarised): 13 s on 16 vCPUs (AMD EPYC).", "PBEsol+U single point with band energies (9 atoms, 324 k-points, bands at 20 k-points, spin-polarised): 16 s on 4 vCPUs (AMD EPYC).", "PBEsol+U DFPT permittivity and Born charges with their ground state (9 atoms, 192 k-points, further k-points of its own for the field's response, spin-polarised): 22 s on 16 vCPUs (AMD EPYC).", "phono3py, harmonic phonons, after a fit of force constants to given forces (9 atoms, 1,134 q-points): 46 s on 16 vCPUs (AMD EPYC).", "phono3py, phonon Boltzmann transport by relaxation times with three-phonon scattering, after a fit of force constants to given forces (9 atoms, 1,134 q-points): 2.8 min on 16 vCPUs (AMD EPYC).", "Together these used 13 vCPU-hours."]}}